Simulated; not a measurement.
{"formula": "LuVO4", "space_group": "I4_1/amd", "property": "point defect", "of": {"defect": "V on Lu's site"}, "method": {"name": "DD-RSH-CAM supercell at one k-point, with the atoms held where r²SCAN left them after a search in PBEsol, and corrected for its size", "program": "VASP 6.6.1, with our DFT code for the band gap and the permittivities, and pydefect 0.10.1 for the correction", "known_error": "This sort of defect wasn't checked systematically, but donors' levels deeper than 0.1 eV were 0.4 eV from measured ones on average, and anion vacancies' 0.2 eV."}, "notes": ["Charges from +2 to −2 were calculated, in a supercell of 72 atoms whose images lie 9.9 Å apart. There, at one mean-value k-point, away from Γ, VASP relaxed 24 defect structures with PBEsol, and then, with r²SCAN, the best at each charge that the defect held. A relaxation stops, often at its first step in the second functional, once it is predicted to gain under 4 meV more in the first or 8 meV in the second, and that gain is counted. One that runs out of steps may have up to 50 meV left. The size correction (after Kumagai and Oba) uses a static permittivity of 9.4 to 16.0 by axis.", "Where V has a partly filled d or f shell, its levels are less sure, since its structures and spins are r²SCAN's, and a hybrid too can misplace such a shell.", "The remaining notes are on the crystal's structure and ground state.", "In our tests on thirteen oxides of pentavalent V, the gap in r²SCAN was from 13% narrower than the measured one to 30% wider, and more often wider."], "caution": "Some of these results are doubtful; see the notes after them.", "structure": {"origin_choice": 2, "cell": {"a": 7.016, "c": 6.215}, "sites": [["Lu", "4a", 0, 0.75, 0.125], ["V", "4b", 0, 0.25, 0.375], ["O", "16h", 0, 0.0631, 0.1996]], "relaxed_in": "r²SCAN", "starting_structure": "a measured one from the Crystallography Open Database"}, "values": {"host_band_gap_eV": 5.99, "stable_charges": [2, 1, 0, -1], "transition_levels": [{"charges": "+2/+1", "above_valence_band_eV": 0.42, "below_conduction_band_eV": 5.57}, {"charges": "+1/0", "above_valence_band_eV": 2.17, "below_conduction_band_eV": 3.82}, {"charges": "0/-1", "above_valence_band_eV": 4.88, "below_conduction_band_eV": 1.11}]}, "ground_state": {"method": "r²SCAN", "program": "our DFT code", "energy_above_hull_meV_per_atom": 0, "magnetic_order": "none"}, "notes_on_the_results": {"notes": ["VASP then ran DD-RSH-CAM on five of the defect's structures and on the perfect cell, with the atoms held. Those are the states that were stable in r²SCAN or might become so, and the hybrid hasn't tested any other charge. The valence-band top is the perfect cell's highest level, moved by r²SCAN's step from its k-point to the true top, and the gap of 6.0 eV is DD-RSH-CAM's by our DFT code. DD-RSH-CAM's share of exact exchange falls from 100% at short range to 24% at long range, which is the inverse of the crystal's electronic permittivity, and is half way between at 0.3 Å. Where a band edge is made of d levels whose shell isn't full, DD-RSH-CAM's gap can be far too wide: by 1 to 3 eV in the monoxides from MnO to NiO (Liu et al., 2020, J. Phys.: Condens. Matter 32, 015502). In our tests it is 0.7 eV too wide in TiO₂, whose shell is empty, and in LiCoO₂, whose cobalt has no moment, it is 6.5 eV where HSE06 gives 4.2.", "As the Fermi level rises through the gap, the defect's charge goes from +2 to +1, then 0, then −1. (+2/+1) lies 0.42 eV above the valence-band top and 5.57 eV below the conduction-band bottom. (+1/0) lies 2.17 eV above the valence-band top and 3.82 eV below the conduction-band bottom. (0/−1) lies 4.88 eV above the valence-band top and 1.11 eV below the conduction-band bottom.", "Counting from the valence-band top, the study from r²SCAN's energies, in HSE06's gap of 4.5 eV, has (+2/+1) at 1.46 eV; (+1/0) at 2.19 eV; (0/−1) at 3.85 eV. That puts (+2/+1) 3.02 eV, (+1/0) 2.29 eV and (0/−1) 0.63 eV below HSE06's conduction-band bottom.", "At a charge of +2, it has 8 O at 1.89 to 2.33 Å, where Lu had 8 O at 2.24 to 2.41 Å. At a charge of +1, with one unpaired electron and 87% of the atoms' spin on one V, it has 7 O at 1.89 to 2.16 Å, where Lu had 8 O at 2.24 to 2.41 Å (of which 1 O is now 3.07 Å away). At a charge of 0, with two unpaired electrons and 94% of the atoms' spin on one V, it has 7 O at 2.00 to 2.19 Å, where Lu had 8 O at 2.24 to 2.41 Å (of which 1 O is now 3.01 Å away). At a charge of −1, with three unpaired electrons and 87% of the atoms' spin on one V, it has 6 O at 2.06 to 2.43 Å, where Lu had 8 O at 2.24 to 2.41 Å (of which 2 O are now 2.88 to 2.92 Å away), and lies 0.4 Å off the site.", "At a charge of +2, DD-RSH-CAM leaves a force of 1.4 eV/Å, net of any in the perfect cell, on an atom, so that state might gain up to some tenths of an eV by relaxing.", "Places off the site weren't searched at a charge of +2, and so small an ion may lie lower at one. Only the nearest neighbours are listed, so longer bonds may be left out."]}, "run_times": {"this_property": ["Our DFT code, r²SCAN DFPT permittivity and Born charges with their ground state (12 atoms, 4×4×4 k-mesh, further k-points of its own for the field's response): 43 s on 4 vCPUs (Intel Xeon).", "Our DFT code, RPA@r²SCAN dielectric matrix at one q-point with its ground state (12 atoms, 4 k-points, 638 empty bands, 150 eV screening cutoff): 16 s on 16 vCPUs (Intel Xeon).", "Our DFT code, DD-RSH-CAM single point (12 atoms, 32 k-points): 13 s on 16 vCPUs (AMD EPYC).", "Our DFT code, r²SCAN single point (12 atoms, 4×4×4 k-mesh): 7 s on 4 vCPUs (AMD EPYC).", "Our DFT code, HSE06 single point (12 atoms, 32 k-points): 12 s on 16 vCPUs (AMD EPYC).", "Our DFT code, r²SCAN single point with band energies (12 atoms, 5×5×5 k-mesh, bands at 4 k-points): 6 s on 4 vCPUs (AMD EPYC).", "Our DFT code, r²SCAN DFPT Γ-point phonons, permittivity and Born charges with their ground state (12 atoms, 4×4×4 k-mesh, further k-points of its own for the field's response): 11 s on 16 vCPUs (AMD EPYC).", "pydefect, finite-size charge corrections, 25 runs: 2 to 3 s each on 4 vCPUs, summing to 54 s.", "Its runs, timed or not, include those on the perfect crystal, and the semilocal search for the defect's structures."]}}